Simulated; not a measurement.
{"formula": "Ba6BiP2I3", "space_group": "C2/m", "property": "relaxed structure and formation energy", "method": {"name": "r²SCAN+rVV10", "program": "dft"}, "notes": ["A learned potential took the relaxation's first steps, and DFT finished it. No distortion of lower symmetry was looked for, except any that an order of spins or orbitals brings, so the crystal may be unstable against one.", "The values with spin–orbit coupling rest on a further run, with no atom moved. All the others leave it out.", "The hull is built from a list of measured and predicted phases of these elements, in the same method. Most of those were relaxed by a learned potential and then loosely by DFT, which in a few left the potential's cell as it was.", "Without spin–orbit coupling, which lowers free atoms of Tl, Pb, Bi and Po, the cohesive energy is too high.", "A label such as Ba1 counts that element's sites, in the structure's order.", "Our list of phases has no other structure of this formula, so none was compared.", "Without spin–orbit coupling, the gap in r²SCAN+rVV10 of a compound of Pb, Bi or Po can be far wider than the real one, as it is in PbTe and Bi₂Te₃.", "With spin–orbit coupling a gap in r²SCAN+rVV10 is usually too narrow, so it needn't be nearer the real one than the gap without."], "structure": {"cell": {"a": 21.624, "b": 4.845, "c": 9.98, "beta": 105.34}, "sites": [["Ba", "4i", 0.1641, 0, 0.1202], ["Ba", "4i", 0.1782, 0, 0.5566], ["Ba", "4i", 0.4846, 0, 0.7558], ["Bi", "2a", 0, 0, 0], ["P", "4i", 0.3307, 0, 0.6614], ["I", "2c", 0, 0, 0.5], ["I", "4i", 0.3359, 0, 0.1682]], "relaxed_in": "r²SCAN+rVV10", "before_relaxation": {"source": "a calculated one from the Alexandria database", "space_group": "C2/m", "cell": {"a": 22.014, "b": 4.889, "c": 10.168, "beta": 105.96}, "sites": [["Ba", "4i", 0.1639, 0, 0.1222], ["Ba", "4i", 0.1791, 0, 0.5549], ["Ba", "4i", 0.4833, 0, 0.756], ["Bi", "2a", 0, 0, 0], ["P", "4i", 0.3305, 0, 0.6614], ["I", "2c", 0, 0, 0.5], ["I", "4i", 0.335, 0, 0.169]]}}, "values": {"formation_energy_eV_per_atom": -1.655, "energy_above_hull_meV_per_atom": 13, "cohesive_energy_eV_per_atom": 3.93, "band_gap_eV": 0.83, "gap_is_direct": false, "least_direct_gap_eV": 0.84, "density_g_per_cm3": 4.86, "volume_Å3_per_atom": 42.01, "magnetic_order": "none", "formation_energy_with_spin_orbit_eV_per_atom": -1.646, "band_gap_with_spin_orbit_eV": 0.58, "least_direct_gap_with_spin_orbit_eV": 0.61, "dimensions_of_bonding": 3, "is_polar": false, "nearest_neighbours_Å": {"Ba–P": 3.19, "Ba–Bi": 3.39, "Ba–I": 3.6}, "neighbours": {"Ba1": "2 P at 3.24 Å, 1 Bi at 3.43 Å and 3 I (1 at 3.62 and 2 at 3.76 Å)", "Ba2": "3 P (1 at 3.19 and 2 at 3.23 Å) and 3 I (2 at 3.73 and 1 at 3.74 Å) [BaP₃I₃ octahedron, angles 80 to 97°]", "Ba3": "1 P at 3.21 Å, 2 Bi at 3.39 Å and 3 I (2 at 3.60 and 1 at 3.75 Å) [BaPI₃, with angles of 82, 85, 94 and 175°]", "Bi": "6 Ba (4 at 3.39 and 2 at 3.43 Å) [octahedron, angles 82 to 98°]", "P": "6 Ba at 3.19 to 3.24 Å", "I1": "6 Ba (4 at 3.60 and 2 at 3.74 Å)", "I2": "6 Ba at 3.62 to 3.76 Å"}, "lowest_mixture_of_other_formulas": [{"formula": "Ba2PI", "space_group": "R-3m", "share_of_atoms": 0.667, "formation_energy_eV_per_atom": -1.711, "structure_is_by_analogy": true}, {"formula": "Ba2BiI", "space_group": "R-3m", "share_of_atoms": 0.333, "formation_energy_eV_per_atom": -1.581, "structure_is_from": "OQMD"}], "energy_above_that_mixture_meV_per_atom": 13}, "notes_on_the_results": {"notes": ["Through its 2 P and 3 I, Ba1 shares edges with 8 Ba, and corners with 9 Ba (Ba–P/I–Ba 87 to 179°). Through its 3 P and 3 I, Ba2 shares edges with 12 Ba, and corners with 6 Ba (Ba–P/I–Ba 175 to 180°). Through its 1 P and 3 I, Ba3 shares edges with 5 Ba, and corners with 10 Ba (Ba–P/I–Ba 85 to 180°). That count leaves out Bi.", "The formation energy is relative to bcc Ba, rhombohedral Bi, black P (measured enthalpies usually start from red P or else from white P, which lies higher) and solid I₂.", "No moments survive from a start with parallel spins.", "The band gap is indirect, from Γ to the zone-boundary point k = (1, 0, 0). The least direct gap lies at the zone-boundary point k = (1, 0, 0). Here k is in the reciprocal axes of the conventional cell.", "Spin–orbit coupling changes the gap by at most a third, and on average narrows the direct gaps by under a third of the least one, so the bands are taken not to be inverted by it."], "on_the_method": {"known_error": "On compounds with a large volume per atom in our tests, it missed measured formation enthalpies by 0.06 eV per atom and volumes by 1.7% on average. Its competing phases and elements may have used any of our builds. Put on one zero, their energies agreed within 0.13 meV per atom in nine of ten, but about one magnetic run in fifty ended in another state."}}, "run_times": {"relaxation_and_ground_state": ["The learned potential PET-MAD, first guess at the structure, which DFT may not use (12 atoms): 10 s on 4 vCPUs (Intel Xeon).", "r²SCAN+rVV10 single point, 2 runs (12 atoms, 24 k-points): 15 s and 17 s (spin-polarised) on 4 vCPUs.", "r²SCAN+rVV10 relaxation, 2 runs (12 atoms): 12 s (36 k-points, 6 steps) and 19 s (96 k-points, 2 steps) on 16 vCPUs (Intel Xeon).", "r²SCAN+rVV10 single point with band energies, 2 runs (12 atoms, 60 k-points): 14 s (bands at 17 k-points) and 38 s (bands at 88 k-points) on 16 vCPUs (Intel Xeon).", "r²SCAN+rVV10+SOC single point with band energies, 2 runs (12 atoms, 24 k-points): 22 s (with a search for the band edges over many further k-points) and 25 s (bands at 10 k-points) on 16 vCPUs (Intel Xeon).", "Together these used 37 vCPU-minutes."]}}